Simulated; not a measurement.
{"formula": "RbGeB3O7", "space_group": "Pna2_1", "property": "elastic stiffness", "method": {"name": "r²SCAN, from the stresses under strains of about 1% with the atoms relaxed, at 0 K", "program": "dft", "known_error": "In our tests of r²SCAN on semiconductors and insulators without moments, the bulk modulus was typically 6% from the measured one (167 crystals), and the shear modulus 4%, mostly too high (57)."}, "notes": ["The constants are the independent ones, in Voigt's notation, with x along a and y in the plane of a and b.", "The first three moduli are a polycrystal's, as Hill's means of Reuss's and Voigt's bounds, and they give the sound speeds and the Debye temperature. The hydrostatic bulk modulus is a single crystal's, in the limit of zero pressure. The minimum conductivity is Cahill's estimate of what vibrations alone would carry in the same solid fully disordered, at high temperature, and isn't the crystal's.", "An elastically stable crystal can still have unstable vibrations.", "The remaining notes are on the crystal's structure and ground state.", "The gap in r²SCAN is typically 20 to 30% too narrow, by our tests."], "structure": {"cell": {"a": 9.402, "b": 9.477, "c": 6.974}, "sites": [["Rb", "4a", 0.0166, 0.1729, 0], ["Ge", "4a", 0.241, 0.6007, 0.0175], ["B", "4a", 0.026, 0.2756, 0.5524], ["B", "4a", 0.1506, 0.4254, 0.3113], ["B", "4a", 0.1763, 0.4829, 0.6427], ["O", "4a", 0.0616, 0.3187, 0.3554], ["O", "4a", 0.0861, 0.1353, 0.5916], ["O", "4a", 0.0846, 0.3799, 0.6922], ["O", "4a", 0.1273, 0.7374, 0.0771], ["O", "4a", 0.1916, 0.4385, 0.1229], ["O", "4a", 0.2037, 0.5151, 0.4503], ["O", "4a", 0.2511, 0.0669, 0.2691]], "relaxed_in": "r²SCAN", "starting_structure": "a measured one from the Crystallography Open Database"}, "values": {"bulk_modulus_GPa": 33.9, "shear_modulus_GPa": 22.9, "young_modulus_GPa": 56.1, "poisson_ratio": 0.22, "elastically_stable": true, "elastic_constants_GPa": {"C11": 66.2, "C12": 19.7, "C13": 17.6, "C22": 38.8, "C23": 14.5, "C33": 125, "C44": 32.9, "C55": 10.5, "C66": 28.4}, "density_g_per_cm3": 3.23, "hydrostatic_bulk_modulus_GPa": 30.7, "bulk_modulus_bounds_GPa": [30.7, 37.0], "shear_modulus_bounds_GPa": [19.7, 26.2], "universal_anisotropy_index": 1.9, "bulk_over_shear_modulus": 1.48, "young_moduli_along_x_y_z_GPa": [55.3, 32.2, 117], "linear_compressibilities_along_x_y_z_per_TPa": [7.93, 20.0, 4.57], "longitudinal_sound_speed_km_per_s": 4.47, "transverse_sound_speed_km_per_s": 2.66, "mean_sound_speed_km_per_s": 2.95, "debye_temperature_K": 374, "minimum_lattice_thermal_conductivity_W_per_m_K": 0.99}, "ground_state": {"method": "r²SCAN", "program": "dft", "energy_above_hull_meV_per_atom": 0, "magnetic_order": "none"}, "run_times": {"this_property": ["r²SCAN relaxation in a fixed cell for the elastic constants, 7 runs (48 atoms, 45 k-points): from 20 s (3 steps) to 3.4 min (7 steps) on 16 vCPUs, summing to 9.8 min."]}}